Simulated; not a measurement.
{"formula": "CaCrOTe2", "space_group": "C2/m", "property": "surface energy and work function", "of": {"face": "(0 0 1)", "terminations": ["half a plane of Te, with Ca at 0.68 Å beneath it as cut", "half a plane of Te, with Te at 2.05 Å and Cr at 2.66 Å beneath it as cut"]}, "method": {"name": "r²SCAN on a slab", "program": "dft", "known_error": "In our r²SCAN tests on four faces of Fe and Ni, work functions were 0.25 to 1.0 eV too low, and Fe's mean surface energy matched measurement; other magnets' are untested."}, "notes": ["The slab was started in the crystal's magnetic order, and no other was tried at the face.", "The surface stress is rough: in our test on one face of a metal, it went from 0.8 to 1.9 N/m with the mesh and the thickness.", "The moments are sizes, for each element's outermost atoms, however deep those lie. Each is within a sphere whose radius is about 0.4 of its atom's shortest bond, so a change in that bond at the face changes the value by that alone.", "The cut leaves half of one plane on each side, and a face that ends in a whole plane can have very different values.", "The cut breaks 15.0 Ca–Te (3.35 to 3.47 Å) and 6.4 Cr–Te (2.78 to 2.83 Å) bonds per nm², for the two new faces together.", "The slab's two sides differ, so its energy and stress are their means, and any pair of numbers is in the order of the terminations.", "The slab is bare and stoichiometric. A learned potential (PET-OMat) chose its cut and starting positions, from which r²SCAN relaxed it, with its middle held. A reconstruction may have been missed, and no other thickness was tried.", "The values leave out spin–orbit coupling.", "The remaining notes are on the crystal's structure and ground state.", "r²SCAN can give a metal moments that are too large, or that the real one lacks, and can choose the wrong order."], "caution": "Some of these results are doubtful; see the notes after them.", "values": {"mean_surface_energy_J_per_m2": 0.35, "work_function_eV": [3.63, 4.8], "mean_tensile_surface_stress_averaged_over_directions_N_per_m": 0.6, "outer_atoms_move_out_from_slab_middle_A": [{"Te": 0.07}, {"Te": -0.2}], "moment_within_spheres_of_topmost_atoms_μB": [{"Cr": 2.54}, {"Cr": 3.14}], "their_moment_within_spheres_in_the_crystal_μB": [{"Cr": 2.43}, {"Cr": 3.07}]}, "structure": {"cell": {"a": 12.191, "b": 3.821, "c": 9.328, "beta": 92.49}, "sites": [["Ca", "4i", 0.2154, 0, 0.3578], ["Cr", "2a", 0, 0, 0], ["Cr", "2d", 0, 0.5, 0.5], ["O", "4i", 0.3457, 0, 0.5421], ["Te", "4i", 0.0564, 0, 0.7147], ["Te", "4i", 0.3499, 0, 0.9348]], "relaxed_in": "r²SCAN", "starting_structure": "a calculated one, made by putting other elements into a structure from the Materials Project or the Crystallography Open Database and relaxing it with the learned potential PET-OMat", "slab": {"atoms": 80, "thickness_A": 18.6, "surface_cell": {"a": 7.64, "b": 12.19, "gamma": 90.0}}}, "ground_state": {"method": "r²SCAN", "program": "dft", "energy_above_hull_meV_per_atom": 204, "magnetic_order": "antiferromagnetic"}, "notes_on_the_results": {"notes": ["Relaxing forms new Te–Te bonds of 2.76 Å.", "The atoms of so soft a crystal can stay where the learned potential left them, with forces under the limit, so the outer atoms' moves are unsure.", "Another cut of this face gives 0.32 J/m², as the mean of its two sides."]}, "run_times": {"this_property": ["The learned potential PET-OMat, first guess at the structure, which DFT may not use (20 atoms): 11 s on 4 vCPUs (AMD EPYC).", "The learned potential PET-OMat, screening and relaxations of candidate slabs, 5 runs: from 89 s (at most 96 atoms, 1 face) to 3.5 min (at most 96 atoms, 14 faces) on 16 vCPUs, summing to 9.7 min.", "r²SCAN relaxation in a fixed cell, 5 runs (spin-polarised, cell with vacuum): from 1.7 min (20 atoms, 40 k-points, 8 steps) to 21 min (80 atoms, 15 k-points, 13 steps) on 16 vCPUs, summing to 49 min.", "r²SCAN single point, 10 runs (spin-polarised): from 74 s (20 atoms, 540 k-points) to 12 min (80 atoms, 40 k-points, cell with vacuum) on 16 vCPUs (AMD EPYC), summing to 39 min.", "Together these used 26 vCPU-hours.", "These runs were for 5 cuts of its faces together."]}}